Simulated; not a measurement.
{"formula": "ZrAu2Zn2", "space_group": "Cmcm", "property": "Bader charges", "method": {"name": "r²SCAN, with Bader's analysis of the density", "program": "our DFT code", "known_error": "In our tests on over 100 crystals, our DFT code's and VASP's mean charges of an element differed by 0.01 e in the median, and by about 0.3 e at most, in perchlorates, where our DFT code's match a calculation with all the electrons."}, "notes": ["Sites are numbered by element in the order of the structure's list, and are given only where an element's atoms differ by 0.05 e or more.", "A Bader charge is not an oxidation state: in a salt it's usually smaller, and in an alloy it also counts how the atoms share the space.", "Our own script averages the atoms' charges, and gives any maximum of the density on a bond between two like atoms of a non-metal or metalloid to those atoms.", "Electrons between the atoms, as in an electride, count as an atom's unless the density has a maximum there.", "The values leave out spin–orbit coupling."], "structure": {"cell": {"a": 4.372, "b": 17.216, "c": 4.552}, "sites": [["Zr", "4c", 0, 0.1465, 0.25], ["Au", "4c", 0, 0.7478, 0.25], ["Au", "4c", 0, 0.9501, 0.25], ["Zn", "4c", 0, 0.3524, 0.25], ["Zn", "4c", 0, 0.5403, 0.25]], "relaxed_in": "r²SCAN", "starting_structure": "a calculated one from the Alexandria database"}, "values": {"mean_charges_e": {"Zr": 1.7, "Au": -1.02, "Zn": 0.17}, "charges_of_unlike_sites_e": {"Zn1": 0.28, "Zn2": 0.06}, "mean_basin_volumes_Å3": {"Zr": 13.6, "Au": 21.9, "Zn": 14.1}}, "ground_state": {"method": "r²SCAN", "program": "our DFT code", "energy_above_hull_meV_per_atom": 39, "magnetic_order": "none"}, "run_times": {"this_property": ["Our DFT code, r²SCAN single point with Bader charges (10 atoms, 540 k-points): 40 s on 4 vCPUs (AMD EPYC)."]}}